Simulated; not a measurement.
{"formula": "Ba2Pt6SbP", "space_group": "C2/m", "property": "optical response and colour of a metal", "method": {"name": "r²SCAN", "program": "dft", "known_error": "In our tests on 21 metals, its reflectance near 633 nm missed the measured one by 4 percentage points in the median, but by 19 to 28 in copper, TiN and AuAl₂, and in an earlier test by 38 in VN."}, "notes": ["The spectrum is that of independent particles, without local fields or spin–orbit coupling. The free electrons' damping isn't calculated, but taken as 0.1 eV. The transitions between bands are smeared by 0.1 eV, and their lifetimes, which would smooth peaks and dips, are left out.", "A reflectance is a flat surface's at normal incidence, and the colour is that of its mirror reflection in daylight. They and ε are means over polarisations. The film is free-standing and has that mean ε, and the sunlight is AM1.5G. The sphere is far smaller than the wavelength, and a value for a range is a mean over photon energy.", "The lowest plasmon is taken as the first energy at which ε₁ rises through zero with an ε₂ under 2, or under 5 if that zero is sharp. The strongest peak of energy loss can lie far higher. Over 8 eV ε₁ often grazes zero, so the plasmon can be many eV wide, and another zero could have counted. Its energy hasn't been tested against measurement."], "structure": {"cell": {"a": 11.903, "b": 5.786, "c": 7.992, "beta": 126.19}, "sites": [["Ba", "4i", 0.2555, 0, 0.819], ["Pt", "4i", 0.2563, 0, 0.357], ["Pt", "8j", 0.042, 0.2532, 0.3087], ["Sb", "2a", 0, 0, 0], ["P", "2d", 0, 0.5, 0.5]], "relaxed_in": "r²SCAN", "starting_structure": "a calculated one from the Alexandria database"}, "values": {"unscreened_plasma_energy_of_free_electrons_eV": 3.55, "least_unscreened_plasma_energy_over_polarisations_eV": 3.34, "polarisation_of_plasmon_and_onset": "none, as they are those of the mean ε", "lowest_plasmon_eV": 11.57, "interband_onset_eV": null, "reflectance_percent": {"450 nm": 49, "550 nm": 52, "633 nm": 53, "650 nm": 53}, "permittivity_at_633_nm": {"ε1": -0.08, "ε2": 19}, "interband_ε2": {"0.5 eV": 47, "0.75 eV": 34, "1 eV": 27, "1.25 eV": 21, "1.5 eV": 20, "2 eV": 19, "3 eV": 10, "5 eV": 5.3}, "plasmonic_quality_−ε1/ε2_at_633_nm": 0.0, "colour_CIELAB": {"L*": 77, "a*": 0, "b*": 3, "C*": 3}, "sunlight_absorbed_by_an_opaque_piece_percent": 45, "daylight_through_a_10_nm_film_percent": 27, "width_of_hyperbolic_range_eV": 0.0, "absorption_of_a_small_sphere_in_water_um2_per_um3": {"400 to 700 nm": 19, "700 to 1350 nm": 6.1}, "mean_interband_ε2_from_800_to_2500_nm": 28}, "ground_state": {"method": "r²SCAN", "program": "dft", "energy_above_hull_meV_per_atom": 60, "magnetic_order": "none"}, "notes_on_the_results": {"notes": ["The free electrons' plasma energy is 3.55 eV (3.7 at 54° from a, 3.6 along b and 3.3 at 18° from c). The mean ε₁ first rises through zero at 1.21 eV, but with an ε₂ of 22 that is too damped to count as a plasmon. The lowest zero that is sharp, or has little loss, is the plasmon at 11.57 eV.", "The mean ε₂ of the transitions between bands is already over 1 at 0.3 eV, the lowest energy that is looked at, so no onset is given. A clear window, in which it stays under 1 just above the plasmon, is looked for only where the plasmon lies under 5 eV.", "At 633 nm, by axis, ε is −1.8 + 20i at 15° from c, −1.4 + 17i along b and 2.9 + 20i at 51° from a.", "The absorption of a small sphere of it in water has no strong, clear peak between 0.5 and 5 eV, but rises to 60 μm² per μm³ by 5 eV. The sphere's plasmon needs ε₁ near −3.5 and a small ε₂.", "From 1.13 eV to 2.14 eV, ε₁ is negative for one polarisation and positive for another, and that is the widest of several such stretches. But to count as hyperbolic it has to be larger in size than ε₂ in both, and no such range is 0.05 eV wide. Within that stretch it comes nearest at 2.01 eV, where ε is −2.2 + 20i at 20° from c and 2.3 + 20i at 56° from a."]}, "run_times": {"this_property": ["r²SCAN single point with independent-particle optics (10 atoms, 288 k-points, 144-point k-mesh for the optics, 178 bands, k·p interpolation between the k-points): 49 s on 16 vCPUs (AMD EPYC)."]}}